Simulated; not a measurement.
{"formula": "Ta2FeRh9", "space_group": "P4/mmm", "property": "plasma frequency and Fermi velocity", "method": {"name": "r²SCAN", "program": "The DFT code and BoltzTraP2 26.3.1", "known_error": "In our tests on 28 metals, its plasma frequencies missed the measured ones by 13% in the median and were mostly too high, most of all in the magnets Fe and FeSn, at 1.7 and 2.6 times the measured."}, "notes": ["BoltzTraP2 interpolated the bands from 767 irreducible k-points. The sums over the Fermi surface are at 300 K, without spin–orbit coupling. The plasma frequency is Drude's, unscreened. All electrons are taken to have one mean free path λ, which isn't calculated. Correlations that make electrons heavier are left out.", "These are the figures of the magnetic order that is given, and can change much with that order.", "The remaining notes are on the crystal's structure and ground state.", "r²SCAN puts the magnetic metals Cr, Fe and Co too low in energy beside many of their compounds, so one that has been made can seem unstable, most of all where that element is among its competing phases.", "r²SCAN can give a metal moments that are too large, or that the real one lacks, and can choose the wrong order."], "caution": "The crystal's structure or ground state is in some doubt; see the notes after the results.", "values": {"plasma_frequency_eV": 4.99, "rms_fermi_velocity_1e5_m_per_s": 4.69, "resistivity_times_mean_free_path_1e-16_ohm_m2": 10.0, "lowest_plasma_frequency_eV": 4.24, "highest_plasma_frequency_eV": 5.32, "resistivity_times_mean_free_path_along_best_axis_1e-16_ohm_m2": 8.84, "resistivity_times_mean_free_path_along_worst_axis_1e-16_ohm_m2": 13.7, "spin_polarisation_of_current_percent": -4}, "structure": {"cell": {"a": 3.844, "c": 11.478}, "sites": [["Ta", "2g", 0, 0, 0.3292], ["Fe", "1a", 0, 0, 0], ["Rh", "1c", 0.5, 0.5, 0], ["Rh", "2e", 0, 0.5, 0.5], ["Rh", "2h", 0.5, 0.5, 0.3324], ["Rh", "4i", 0, 0.5, 0.1637]], "relaxed_in": "r²SCAN", "starting_structure": "a calculated one from the Alexandria database"}, "ground_state": {"method": "r²SCAN", "program": "dft", "energy_above_hull_meV_per_atom": 11, "magnetic_order": "ferromagnetic", "kind_of_order_is_decided_in_this_method": false}, "notes_on_the_results": {"notes": ["The plasma frequency is 5.32 eV in the ab plane and 4.24 along c, with a root mean square of 4.99.", "The resistivity times λ is 8.84 × 10⁻¹⁶ Ω m² in the ab plane and 13.7 along c, with a harmonic mean of 10.0.", "The mean plasma frequency is 3.46 eV for the majority spin and 3.59 eV for the minority spin, which add in squares. In these sums the two spins have 0.35 and 0.26 states per eV and atom, with root-mean-square velocities of 4.30 and 5.17 × 10⁵ m/s. With one relaxation time, the current's spin polarisation is 4%, in favour of the minority spin.", "The remaining notes are on the crystal's structure and ground state.", "The magnetic order is undecided, since the lowest states are too close to rank with confidence."]}, "run_times": {"this_property": ["r²SCAN single point with band energies, 9 runs (12 atoms, 648 k-points, spin-polarised): from 18 s (bands at 56 k-points) to 45 s (bands at 320 k-points) on 16 vCPUs (AMD EPYC), summing to 4.6 min.", "BoltzTraP2, band interpolation and Boltzmann transport, 4 runs (12 atoms): from 7 s (30 bands, 56 irreducible k-points) to 17 s (29 bands, 767 irreducible k-points) on 4 vCPUs (AMD EPYC), summing to 44 s.", "Together these used 76 vCPU-minutes."]}}